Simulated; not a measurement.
{"formula": "Y2O2(CN2)", "space_group": "P-3m1", "property": "Raman spectrum", "method": {"name": "harmonic modes at Γ, from force constants, Born charges and Raman tensors by perturbation theory in r²SCAN, with Placzek's formula for a powder's areas at 532 nm and 300 K, off resonance", "program": "The DFT code, with our own scripts for the modes, their symmetries and their areas", "known_error": "In our tests on 40 insulators, half of 110 measured Raman lines were met within 1.4%, and nine in ten within 7%; the line of largest area was the one that is measured strongest in 8 of 10 crystals (whose spectra we took from memory), and no efficiency was set against a measured one."}, "notes": ["Strongest means of largest area. Widths aren't calculated, and a narrow line may stand taller.", "Only a few kinds of bond are examined in naming a mode's motion, so it may also stretch others.", "The remaining notes are on the crystal's structure and ground state.", "The gap in r²SCAN is typically 20 to 30% too narrow, by our tests."], "values": {"lines_allowed_by_symmetry": 6, "strongest_line_cm-1": 222, "strongest_line_percent_of_area": 49, "strongest_line_efficiency_1e-9_per_cm_per_sr": 340, "total_efficiency_1e-9_per_cm_per_sr": 690, "lines": [{"frequency_cm-1": 121, "symmetry": "Eg", "area_percent_of_strongest": 25, "kinetic_energy_and_motion": "Y 79%, N 16%"}, {"frequency_cm-1": 222, "symmetry": "Eg", "area_percent_of_strongest": 100, "kinetic_energy_and_motion": "N 82%, Y 18%; turns CN₂ groups"}, {"frequency_cm-1": 252, "symmetry": "A1g", "area_percent_of_strongest": 10, "kinetic_energy_and_motion": "Y 96%"}, {"frequency_cm-1": 480, "symmetry": "Eg", "area_percent_of_strongest": 28, "kinetic_energy_and_motion": "O 95%; stretches Y–O"}, {"frequency_cm-1": 480, "symmetry": "A1g", "area_percent_of_strongest": 13, "kinetic_energy_and_motion": "O 96%; stretches Y–O"}, {"frequency_cm-1": 1328, "symmetry": "A1g", "area_percent_of_strongest": 28, "kinetic_energy_and_motion": "N 100%; stretches C–N symmetrically"}], "optical_modes_by_where_symmetry_allows_them": {"Raman": "3A1g + 3Eg", "infrared": "3A2u + 3Eu"}, "mean_electronic_permittivity": 3.8}, "structure": {"cell": {"a": 3.708, "c": 8.18}, "sites": [["Y", "2d", "1/3", "2/3", 0.3226], ["C", "1a", 0, 0, 0], ["O", "2d", "1/3", "2/3", 0.6033], ["N", "2c", 0, 0, 0.15]], "relaxed_in": "r²SCAN", "starting_structure": "a calculated one from the Materials Project"}, "ground_state": {"method": "r²SCAN", "program": "dft", "energy_above_hull_meV_per_atom": 0, "magnetic_order": "none"}, "notes_on_the_results": {"notes": ["A separate calculation of its harmonic spectrum, by frozen waves, found no imaginary mode at its own wavevectors."]}, "run_times": {"this_property": ["r²SCAN DFPT Γ-point phonons, permittivity and Born charges with their ground state (7 atoms, 108 k-points, further k-points of its own for the field's response): 22 s on 4 vCPUs (AMD EPYC).", "r²SCAN DFPT Raman tensors and χ⁽²⁾ with their ground state (7 atoms, 50 k-points, 108-point k-mesh for the density and further k-points of its own for the field's response): 14 s on 16 vCPUs (AMD EPYC).", "Together these used 5.2 vCPU-minutes."]}}